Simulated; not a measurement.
{"formula": "Ce2WN4", "space_group": "I4/mmm", "property": "band gap", "method": {"name": "HSE06, without phonons or spin–orbit coupling", "program": "dft", "known_error": "We have no test on such magnets, and in our tests on 44 magnetic insulators of 3d metals HSE06 missed the measured gap by 0.7 eV on average."}, "notes": ["Whether the gap is direct is judged in the zone of the magnetic cell, which is twice as large as the crystal's primitive cell and folds its bands.", "HSE06 with spin–orbit coupling isn't set up here for magnets.", "Spin–orbit coupling, which is left out, splits a partly filled f shell, and may change this gap markedly.", "The remaining notes are on the crystal's structure and ground state.", "r²SCAN leaves the 4f electron of trivalent Ce at the Fermi level, which can make an insulator a metal. A partly filled 4f shell has several states in r²SCAN, and a calculation can end in one that is up to 0.1 eV per atom above the lowest.", "r²SCAN can give a metal moments that are too large, or that the real one lacks, and can choose the wrong order."], "structure": {"cell": {"a": 3.942, "c": 12.341}, "sites": [["Ce", "4e", 0, 0, 0.3544], ["W", "2a", 0, 0, 0], ["N", "4c", 0, 0.5, 0], ["N", "4e", 0, 0, 0.1707]], "relaxed_in": "r²SCAN", "starting_structure": "a calculated one from the Alexandria database"}, "values": {"band_gap_eV": 0.2, "gap_type": "direct", "least_direct_gap_eV": 0.2, "band_gap_with_spin_orbit_eV": null, "sizes_of_the_largest_moments_within_atomic_spheres_μB": {"Ce": 0.82}}, "ground_state": {"method": "r²SCAN", "program": "dft", "energy_above_hull_meV_per_atom": 2, "band_gap_eV": 0.0, "band_gap_with_spin_orbit_eV": 0.0, "magnetic_order": "antiferromagnetic"}, "run_times": {"this_property": ["HSE06 single point with band energies, 3 runs (14 atoms, 90 k-points, spin-polarised): from 8.7 min to 15 min (both of those: bands at 10 k-points) on 16 vCPUs, summing to 33 min.", "PBEsol+U single point, 2 runs (14 atoms, 3×3×3 k-mesh, spin-polarised): 15 to 30 s each on 4 vCPUs.", "PBEsol+U search for the lowest filling of the orbitals (14 atoms, 3×3×3 k-mesh, spin-polarised, light settings): 13 s on 4 vCPUs (AMD EPYC 9R45).", "Together these used 8.8 vCPU-hours."]}}